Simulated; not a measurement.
{"formula": "TiNbMn2", "space_group": "Fm-3m", "property": "optical response and colour of a metal", "method": {"name": "r²SCAN", "program": "dft", "known_error": "In our tests on 21 metals, its reflectance near 633 nm missed the measured one by 4 percentage points in the median, but by 19 to 28 in copper, TiN and AuAl₂, and in an earlier test by 38 in VN."}, "notes": ["The spectrum is that of independent particles, without local fields or spin–orbit coupling. The free electrons' damping isn't calculated, but taken as 0.1 eV. The transitions between bands are smeared by 0.1 eV, and their lifetimes, which would smooth peaks and dips, are left out.", "A reflectance is a flat surface's at normal incidence, and the colour is that of its mirror reflection in daylight. They and ε are means over polarisations. The film is free-standing and has that mean ε, and the sunlight is AM1.5G. The sphere is far smaller than the wavelength, and a value for a range is a mean over photon energy.", "These are the figures of the magnetic order that is given, and can change much with that order. The plasma energy and colour can be far off if the moments are false.", "The lowest plasmon is taken as the first energy at which ε₁ rises through zero with an ε₂ under 2, or under 5 if that zero is sharp. The strongest peak of energy loss can lie far higher. Over 8 eV ε₁ often grazes zero, so the plasmon can be many eV wide, and another zero could have counted. Its energy hasn't been tested against measurement.", "The remaining notes are on the crystal's structure and ground state.", "r²SCAN can give a metal moments that are too large, or that the real one lacks, and can choose the wrong order."], "structure": {"cell": {"a": 6.028}, "sites": [["Ti", "4a", 0, 0, 0], ["Nb", "4b", 0.5, 0.5, 0.5], ["Mn", "8c", 0.25, 0.25, 0.25]], "relaxed_in": "r²SCAN", "starting_structure": "a calculated one from the Open Quantum Materials Database"}, "values": {"unscreened_plasma_energy_of_free_electrons_eV": 5.49, "lowest_plasmon_eV": 10.61, "interband_onset_eV": null, "reflectance_percent": {"450 nm": 60, "550 nm": 59, "633 nm": 55, "650 nm": 54}, "permittivity_at_633_nm": {"ε1": 19, "ε2": 28}, "interband_ε2": {"0.5 eV": 38, "0.75 eV": 25, "1 eV": 13, "1.25 eV": 18, "1.5 eV": 21, "2 eV": 29, "3 eV": 31, "5 eV": 16}, "colour_CIELAB": {"L*": 81, "a*": -2, "b*": -2, "C*": 3}, "sunlight_absorbed_by_an_opaque_piece_percent": 42, "daylight_through_a_10_nm_film_percent": 12, "absorption_of_a_small_sphere_in_water_um2_per_um3": {"400 to 700 nm": 7.1, "700 to 1350 nm": 5.0}, "mean_interband_ε2_from_800_to_2500_nm": 21}, "ground_state": {"method": "r²SCAN", "program": "dft", "energy_above_hull_meV_per_atom": 36, "magnetic_order": "ferrimagnetic"}, "notes_on_the_results": {"notes": ["The mean ε₁ first rises through zero at 1.08 eV, but with an ε₂ of 16 that is too damped to count as a plasmon. The lowest zero that is sharp, or has little loss, is the plasmon at 10.61 eV.", "Up to 8 eV, the mean ε₂ of the transitions between bands has a local peak of 36 at 2.4 eV. It is already over 1 at 0.3 eV, the lowest energy that is looked at, so no onset is given. A clear window, in which it stays under 1 just above the plasmon, is looked for only where the plasmon lies under 5 eV.", "Between 0.5 and 5 eV, a small sphere of it in water absorbs with its most prominent peak at 1.05 eV, where its cross-section for each volume is 7.0 μm² per μm³ and ε is −2.7 + 16i. By 5 eV that cross-section has risen further, to 24. The sphere's plasmon needs ε₁ near −3.5 and a small ε₂."]}, "run_times": {"this_property": ["r²SCAN single point with independent-particle optics (4 atoms, 16×16×16 k-mesh, 38 empty bands, k·p interpolation between the k-points, spin-polarised): 7.0 min on 4 vCPUs (Intel Xeon)."]}}